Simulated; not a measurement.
{"formula": "GeSi3", "space_group": "P-4m2", "property": "effective masses", "method": {"name": "r²SCAN without spin–orbit coupling or phonons, as the bare bands' conductivity masses, averaged over each edge's carriers at 300 K", "program": "The DFT code and BoltzTraP2 26.3.1", "known_error": "In our tests against HSE06 with spin–orbit coupling, r²SCAN's mean masses were 8% off for the electrons of 12 semiconductors and 13% off for the holes of nine, which were mostly too light."}, "notes": ["A carrier's mass is the harmonic mean over directions.", "The distance to the next band is the least at one k-point, among the states within 0.1 eV of the edge.", "Spin–orbit coupling splits a degenerate valence top, and can make the holes' density-of-states mass lighter."], "structure": {"cell": {"a": 3.885, "c": 5.493}, "sites": [["Ge", "1a", 0, 0, 0], ["Si", "1c", 0.5, 0.5, 0.5], ["Si", "2g", 0, 0.5, 0.2549]], "relaxed_in": "r²SCAN", "starting_structure": "an ordered model of a disordered alloy, made by putting other elements into a structure from the Materials Project or the Crystallography Open Database and relaxing it with the learned potential PET-OMat"}, "values": {"electron_mass_mₑ": 0.36, "electron_masses_by_direction_mₑ": {"in the ab plane": 0.52, "along c": 0.23}, "electron_density_of_states_mass_mₑ": 0.36, "effective_density_of_conduction_states_at_300_K_per_cm3": 5.5e+18, "conduction_bottom_at": "M", "distance_to_the_next_conduction_band_eV": 0.41, "hole_mass_mₑ": 0.29, "hole_masses_by_direction_mₑ": {"in the ab plane": 0.29, "along c": 0.3}, "hole_density_of_states_mass_mₑ": 0.81, "effective_density_of_valence_states_at_300_K_per_cm3": 1.8e+19, "valence_top_at": "Γ", "distance_to_the_next_valence_band_eV": 0.0}, "ground_state": {"method": "r²SCAN", "program": "dft", "energy_above_hull_meV_per_atom": 8, "magnetic_order": "none"}, "notes_on_the_results": {"notes": ["Two bands meet at the valence top.", "The remaining notes are on the crystal's structure and ground state.", "At its size, the gap in r²SCAN is typically 20 to 40% too narrow, by our tests, and can be under half the real one."]}, "run_times": {"this_property": ["r²SCAN single point with band energies, 6 runs (4 atoms, 256 k-points): from 5 s (bands at 250 k-points) to 13 s (bands at 320 k-points) on 4 vCPUs (AMD EPYC), summing to 54 s.", "BoltzTraP2, band interpolation and Boltzmann transport (4 atoms, 6 bands, 763 irreducible k-points): 39 s on 4 vCPUs (AMD EPYC).", "Together these used 6.2 vCPU-minutes."]}}